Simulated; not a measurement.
{"series": "Wet etching of Si(OSiH₃)₃–CH₃, with 3 further water molecules", "what_changes": "the etchant", "about": "These values are gathered from the members' own records, and the series may have further members that aren't given here. A pair of members is compared in the methods that have both. The methods disagree on it if two put it in opposite orders, each by more than any stated margin, and it's otherwise too close to tell if one is within that margin. Signs are counted likewise. A percentage is null where the mean size is within the margin. Agreement between methods doesn't show that they're right.", "quantities": [{"quantity": "the free-energy barrier at 25 °C, in kJ/mol, as the largest rise from the separate reactants, their complex or an intermediate", "methods_and_checks": ["Each cluster is a free molecule, whose name gives the bond that breaks after a dash, or as atoms 1 and 2 of its SMILES, and one step's rate isn't a film's etch rate. The functionals' values are def2-TZVPD single points by PySCF 2.15.1, in SMD water unless another continuum is named, on B3LYP-D4's structures, which a learned potential proposed, and with B3LYP-D4's vibrations. Any CCSD(T) is Psi4 1.11's DLPNO, with MP2's correction to the basis limit and ωB97M-V's solvation. The separate reactants are the cluster alone, and the etchant with its waters, each at 1 mol/L but for water, which is pure. Every method's barrier is along the path whose top is the lowest found by ωB97M-V, though it may start from a minimum beside that path, and every method's highest free energy is on that same path, which needn't be the lowest by the other methods. These calculations missed their check against measurements. ωB97M-V's barriers are 13 kJ/mol (17%) off on average for molecules in water, and order 49 of 53 clearly different pairs rightly, but its differences are about as far off as the measured ones are large. Against films' etch rates it's 27 kJ/mol (30%) off for Si, Ge and their compounds, and 44 (54%) too low for metals' oxides. It orders only 24 of 35 clear pairs of films rightly, and wrongly makes nitride faster than silica in dilute HF, and Ge slower than Si in H₂O₂.", {"for": ["OH⁻", "H₃O⁺ (hydrolysis)", "water, helped by NH₃", "water, helped by ethylenediamine", "OH⁻ with N(CH₃)₄⁺"], "about": "Water's own path also runs in such a bath, so a barrier above water's doesn't mean that this etchant slows the step."}, {"for": ["H₃O⁺ (hydrolysis)"], "about": "H₃O⁺ has to stay beside the bond, and one of its own few waters attacks, so its barrier is probably higher than in a bath. "}, {"for": ["two HF", "HF with H₃O⁺", "F⁻ with NH₄⁺", "OH⁻ with N(CH₃)₄⁺", "H₂O₂ with F⁻, as an oxidant", "H₂SO₅, as an oxidant"], "about": "The etchant's parts start together, and the cost of bringing them together from a dilute bath is left out."}, {"for": ["H₂O₂, as an oxidant", "HO₂⁻, as an oxidant", "peracetic acid, as an oxidant", "H₂O₂ with F⁻, as an oxidant", "H₂SO₅, as an oxidant"], "about": "In our oxidations by peroxides, ωB97M-V is on average 14 kJ/mol (about 12% of the barrier) above CCSD(T) at 100 highest saddles whose O–O is over 1.7 Å, by up to 49, but on average level with it at 292 shorter ones. So a barrier with a long O–O is probably too high, and its choice between two mechanisms with unlike O–O lengths is unreliable."}, {"for": ["H₂O₂, as an oxidant", "HO₂⁻, as an oxidant", "peracetic acid, as an oxidant", "H₂O₂ with F⁻, as an oxidant", "H₂SO₅, as an oxidant"], "about": "The products' complex is the lowest oxidised form that was found, which may lie further steps beyond the last saddle."}], "members": [{"member": "water", "note": "Associative. Its record lists a doubt.", "ωB97M-V": 206.5, "PBE0-D3(BJ)": 200.1, "r²SCAN-D4": 185.2, "LC-ωPBE-D3(BJ)": 205.0, "CCSD(T)": 220.9, "ωB97M-V in C-PCM": 213.2}, {"member": "OH⁻", "note": "Associative. Its record lists a doubt.", "ωB97M-V": 133.7, "PBE0-D3(BJ)": 141.9, "r²SCAN-D4": 130.5, "LC-ωPBE-D3(BJ)": 149.8, "CCSD(T)": 139.7, "ωB97M-V in C-PCM": 132.0}, {"member": "H₃O⁺ (hydrolysis)", "note": "Direct.", "PBE0-D3(BJ)": 200.9, "r²SCAN-D4": 191.1, "LC-ωPBE-D3(BJ)": 201.2, "CCSD(T)": 210.0, "ωB97M-V in C-PCM": 197.9}, {"member": "HF", "note": "Direct.", "ωB97M-V": 174.9, "PBE0-D3(BJ)": 176.0, "r²SCAN-D4": 158.5, "LC-ωPBE-D3(BJ)": 178.4, "CCSD(T)": 187.1, "ωB97M-V in C-PCM": 182.0}, {"member": "F⁻", "note": "Associative. Its record lists a doubt.", "ωB97M-V": 188.1, "PBE0-D3(BJ)": 195.0, "r²SCAN-D4": 173.4, "LC-ωPBE-D3(BJ)": 199.8, "CCSD(T)": 202.9, "ωB97M-V in C-PCM": 184.1}, {"member": "HF₂⁻", "note": "Associative.", "ωB97M-V": 169.2, "PBE0-D3(BJ)": 173.8, "r²SCAN-D4": 152.9, "LC-ωPBE-D3(BJ)": 177.4, "CCSD(T)": 181.3, "ωB97M-V in C-PCM": 175.4}, {"member": "two HF", "note": "Associative. Its zero leaves out the coming together of HF and HF from a dilute bath, whose free energy is +4 kJ/mol by ωB97M-V at 1 mol/L, from three waters round each.", "ωB97M-V": 177.0, "PBE0-D3(BJ)": 179.3, "r²SCAN-D4": 159.0, "LC-ωPBE-D3(BJ)": 181.7, "ωB97M-V in C-PCM": 190.5}, {"member": "HF with H₃O⁺", "note": "Associative. Its zero leaves out the coming together of HF and H₃O⁺ from a dilute bath, whose free energy is +21 kJ/mol by ωB97M-V at 1 mol/L, from three waters round each.", "ωB97M-V": 174.1, "PBE0-D3(BJ)": 176.6, "r²SCAN-D4": 164.0, "LC-ωPBE-D3(BJ)": 178.3, "ωB97M-V in C-PCM": 183.7}, {"member": "F⁻ with NH₄⁺", "note": "Direct. Its zero leaves out the coming together of F⁻ and NH₄⁺ from a dilute bath, whose free energy is −6 kJ/mol by ωB97M-V at 1 mol/L, from three waters round each.", "ωB97M-V": 192.6, "PBE0-D3(BJ)": 196.1, "r²SCAN-D4": 182.7, "ωB97M-V in C-PCM": 198.5}, {"member": "H₃PO₄", "note": "Direct.", "ωB97M-V": 194.0, "PBE0-D3(BJ)": 186.7, "r²SCAN-D4": 175.5, "LC-ωPBE-D3(BJ)": 189.5, "ωB97M-V in C-PCM": 193.4}, {"member": "water, helped by NH₃", "note": "Associative.", "ωB97M-V": 169.9, "PBE0-D3(BJ)": 166.7, "r²SCAN-D4": 157.1, "LC-ωPBE-D3(BJ)": 175.6, "ωB97M-V in C-PCM": 175.6}, {"member": "water, helped by ethylenediamine", "note": "Associative.", "ωB97M-V": 154.7, "PBE0-D3(BJ)": 153.7, "r²SCAN-D4": 147.4, "LC-ωPBE-D3(BJ)": 160.5, "ωB97M-V in C-PCM": 157.7}, {"member": "OH⁻ with N(CH₃)₄⁺", "note": "Associative. Its zero leaves out the coming together of C₄H₁₂N⁺ and OH⁻ from a dilute bath, whose free energy is +6 kJ/mol by ωB97M-V at 1 mol/L, from three waters round each.", "ωB97M-V": 126.7, "PBE0-D3(BJ)": 132.9, "r²SCAN-D4": 128.2, "LC-ωPBE-D3(BJ)": 138.2, "ωB97M-V in C-PCM": 117.8}, {"member": "NH₂O⁻", "note": "Associative. Its record lists a doubt.", "ωB97M-V": 129.7, "PBE0-D3(BJ)": 136.8, "r²SCAN-D4": 120.4, "LC-ωPBE-D3(BJ)": 138.3, "ωB97M-V in C-PCM": 132.6}, {"member": "H₂O₂, as an oxidant", "note": "Oxidation in several steps.", "ωB97M-V": 177.3, "PBE0-D3(BJ)": 164.5, "r²SCAN-D4": 122.7, "LC-ωPBE-D3(BJ)": 203.4, "ωB97M-V in C-PCM": 179.5}, {"member": "HO₂⁻, as an oxidant", "note": "Oxidation in several steps.", "ωB97M-V": 134.1, "PBE0-D3(BJ)": 115.9, "r²SCAN-D4": 72.0, "LC-ωPBE-D3(BJ)": 163.2, "ωB97M-V in C-PCM": 129.3}, {"member": "peracetic acid, as an oxidant", "note": "Oxidation in several steps.", "ωB97M-V": 169.8, "PBE0-D3(BJ)": 151.5, "r²SCAN-D4": 107.8, "LC-ωPBE-D3(BJ)": 192.0, "ωB97M-V in C-PCM": 181.0}, {"member": "H₂O₂ with F⁻, as an oxidant", "note": "Oxidation in several steps. Its zero leaves out the coming together of F⁻ and H₂O₂ from a dilute bath, whose free energy is −6 kJ/mol by ωB97M-V at 1 mol/L, from three waters round each.", "ωB97M-V": 174.7, "PBE0-D3(BJ)": 156.6, "r²SCAN-D4": 114.4, "LC-ωPBE-D3(BJ)": 198.6, "ωB97M-V in C-PCM": 171.4}, {"member": "H₂SO₅, as an oxidant", "note": "Oxidation in several steps. Its zero leaves out the coming together of HSO₅⁻ and H₃O⁺ from a dilute bath, whose free energy is +20 kJ/mol by ωB97M-V at 1 mol/L, from three waters round each.", "ωB97M-V": 173.3, "PBE0-D3(BJ)": 155.0, "r²SCAN-D4": 120.6, "LC-ωPBE-D3(BJ)": 191.6, "ωB97M-V in C-PCM": 171.7}]}, {"quantity": "the path's highest free energy above the separate reactants at 25 °C, in kJ/mol", "methods_and_checks": ["Each cluster is a free molecule, whose name gives the bond that breaks after a dash, or as atoms 1 and 2 of its SMILES, and one step's rate isn't a film's etch rate. The functionals' values are def2-TZVPD single points by PySCF 2.15.1, in SMD water unless another continuum is named, on B3LYP-D4's structures, which a learned potential proposed, and with B3LYP-D4's vibrations. Any CCSD(T) is Psi4 1.11's DLPNO, with MP2's correction to the basis limit and ωB97M-V's solvation. The separate reactants are the cluster alone, and the etchant with its waters, each at 1 mol/L but for water, which is pure. Every method's barrier is along the path whose top is the lowest found by ωB97M-V, though it may start from a minimum beside that path, and every method's highest free energy is on that same path, which needn't be the lowest by the other methods. These calculations missed their check against measurements. ωB97M-V's barriers are 13 kJ/mol (17%) off on average for molecules in water, and order 49 of 53 clearly different pairs rightly, but its differences are about as far off as the measured ones are large. Against films' etch rates it's 27 kJ/mol (30%) off for Si, Ge and their compounds, and 44 (54%) too low for metals' oxides. It orders only 24 of 35 clear pairs of films rightly, and wrongly makes nitride faster than silica in dilute HF, and Ge slower than Si in H₂O₂.", {"for": ["OH⁻", "H₃O⁺ (hydrolysis)", "water, helped by NH₃", "water, helped by ethylenediamine", "OH⁻ with N(CH₃)₄⁺"], "about": "Water's own path also runs in such a bath, so a barrier above water's doesn't mean that this etchant slows the step."}, {"for": ["H₃O⁺ (hydrolysis)"], "about": "H₃O⁺ has to stay beside the bond, and one of its own few waters attacks, so its barrier is probably higher than in a bath. "}, {"for": ["two HF", "HF with H₃O⁺", "F⁻ with NH₄⁺", "OH⁻ with N(CH₃)₄⁺", "H₂O₂ with F⁻, as an oxidant", "H₂SO₅, as an oxidant"], "about": "The etchant's parts start together, and the cost of bringing them together from a dilute bath is left out."}, {"for": ["H₂O₂, as an oxidant", "HO₂⁻, as an oxidant", "peracetic acid, as an oxidant", "H₂O₂ with F⁻, as an oxidant", "H₂SO₅, as an oxidant"], "about": "In our oxidations by peroxides, ωB97M-V is on average 14 kJ/mol (about 12% of the barrier) above CCSD(T) at 100 highest saddles whose O–O is over 1.7 Å, by up to 49, but on average level with it at 292 shorter ones. So a barrier with a long O–O is probably too high, and its choice between two mechanisms with unlike O–O lengths is unreliable."}, {"for": ["H₂O₂, as an oxidant", "HO₂⁻, as an oxidant", "peracetic acid, as an oxidant", "H₂O₂ with F⁻, as an oxidant", "H₂SO₅, as an oxidant"], "about": "The products' complex is the lowest oxidised form that was found, which may lie further steps beyond the last saddle."}], "members": [{"member": "water", "ωB97M-V": 206.5, "PBE0-D3(BJ)": 200.1, "r²SCAN-D4": 185.2, "LC-ωPBE-D3(BJ)": 205.0, "CCSD(T)": 220.9, "ωB97M-V in C-PCM": 213.2}, {"member": "OH⁻", "ωB97M-V": 133.7, "PBE0-D3(BJ)": 141.9, "r²SCAN-D4": 130.5, "LC-ωPBE-D3(BJ)": 149.8, "CCSD(T)": 139.7, "ωB97M-V in C-PCM": 132.0}, {"member": "H₃O⁺ (hydrolysis)", "PBE0-D3(BJ)": 200.9, "r²SCAN-D4": 191.1, "LC-ωPBE-D3(BJ)": 201.2, "CCSD(T)": 210.0, "ωB97M-V in C-PCM": 197.9}, {"member": "HF", "ωB97M-V": 174.9, "PBE0-D3(BJ)": 176.0, "r²SCAN-D4": 158.5, "LC-ωPBE-D3(BJ)": 178.4, "CCSD(T)": 187.1, "ωB97M-V in C-PCM": 182.0}, {"member": "F⁻", "ωB97M-V": 188.1, "PBE0-D3(BJ)": 195.0, "r²SCAN-D4": 173.4, "LC-ωPBE-D3(BJ)": 199.8, "CCSD(T)": 202.9, "ωB97M-V in C-PCM": 184.1}, {"member": "HF₂⁻", "ωB97M-V": 169.2, "PBE0-D3(BJ)": 173.8, "r²SCAN-D4": 152.9, "LC-ωPBE-D3(BJ)": 177.4, "CCSD(T)": 181.3, "ωB97M-V in C-PCM": 175.4}, {"member": "two HF", "ωB97M-V": 177.0, "PBE0-D3(BJ)": 179.3, "r²SCAN-D4": 159.0, "LC-ωPBE-D3(BJ)": 181.7, "ωB97M-V in C-PCM": 190.5}, {"member": "HF with H₃O⁺", "ωB97M-V": 174.1, "PBE0-D3(BJ)": 176.6, "r²SCAN-D4": 164.0, "LC-ωPBE-D3(BJ)": 178.3, "ωB97M-V in C-PCM": 183.7}, {"member": "F⁻ with NH₄⁺", "ωB97M-V": 192.6, "PBE0-D3(BJ)": 196.1, "r²SCAN-D4": 182.7, "ωB97M-V in C-PCM": 198.5}, {"member": "H₃PO₄", "ωB97M-V": 194.0, "PBE0-D3(BJ)": 186.7, "r²SCAN-D4": 175.5, "LC-ωPBE-D3(BJ)": 189.5, "ωB97M-V in C-PCM": 193.4}, {"member": "water, helped by NH₃", "ωB97M-V": 169.9, "PBE0-D3(BJ)": 166.7, "r²SCAN-D4": 157.1, "LC-ωPBE-D3(BJ)": 175.6, "ωB97M-V in C-PCM": 175.6}, {"member": "water, helped by ethylenediamine", "ωB97M-V": 154.7, "PBE0-D3(BJ)": 153.7, "r²SCAN-D4": 147.4, "LC-ωPBE-D3(BJ)": 160.5, "ωB97M-V in C-PCM": 157.7}, {"member": "OH⁻ with N(CH₃)₄⁺", "ωB97M-V": 126.7, "PBE0-D3(BJ)": 132.9, "r²SCAN-D4": 128.2, "LC-ωPBE-D3(BJ)": 138.2, "ωB97M-V in C-PCM": 117.8}, {"member": "NH₂O⁻", "ωB97M-V": 129.7, "PBE0-D3(BJ)": 136.8, "r²SCAN-D4": 120.4, "LC-ωPBE-D3(BJ)": 138.3, "ωB97M-V in C-PCM": 132.6}, {"member": "H₂O₂, as an oxidant", "ωB97M-V": 177.3, "PBE0-D3(BJ)": 164.5, "r²SCAN-D4": 122.7, "LC-ωPBE-D3(BJ)": 203.4, "ωB97M-V in C-PCM": 179.5}, {"member": "HO₂⁻, as an oxidant", "ωB97M-V": 134.1, "PBE0-D3(BJ)": 115.9, "r²SCAN-D4": 72.0, "LC-ωPBE-D3(BJ)": 163.2, "ωB97M-V in C-PCM": 129.3}, {"member": "peracetic acid, as an oxidant", "ωB97M-V": 169.8, "PBE0-D3(BJ)": 151.5, "r²SCAN-D4": 107.8, "LC-ωPBE-D3(BJ)": 192.0, "ωB97M-V in C-PCM": 181.0}, {"member": "H₂O₂ with F⁻, as an oxidant", "ωB97M-V": 174.7, "PBE0-D3(BJ)": 156.6, "r²SCAN-D4": 114.4, "LC-ωPBE-D3(BJ)": 198.6, "ωB97M-V in C-PCM": 171.4}, {"member": "H₂SO₅, as an oxidant", "ωB97M-V": 173.3, "PBE0-D3(BJ)": 155.0, "r²SCAN-D4": 120.6, "LC-ωPBE-D3(BJ)": 191.6, "ωB97M-V in C-PCM": 171.7}]}, {"quantity": "the free energy of the whole reaction with the neutral reagent, between separate molecules with no explicit water at 25 °C, in kJ/mol", "methods_and_checks": ["Each cluster is a free molecule, whose name gives the bond that breaks after a dash, or as atoms 1 and 2 of its SMILES, and one step's rate isn't a film's etch rate. The functionals' values are def2-TZVPD single points by PySCF 2.15.1, in SMD water unless another continuum is named, on B3LYP-D4's structures, which a learned potential proposed, and with B3LYP-D4's vibrations. Any CCSD(T) is Psi4 1.11's DLPNO, with MP2's correction to the basis limit and ωB97M-V's solvation. The separate reactants are the cluster alone, and the etchant with its waters, each at 1 mol/L but for water, which is pure.", "Against eight measured equilibria, ωB97M-V's net reactions are 28 kJ/mol (109%) too favourable for the four in which HF replaces a borate's OH, and 6 (47%) off on average for the rest.", {"for": ["HF"], "about": "Against the NBS tables (Wagman et al., J. Phys. Chem. Ref. Data 11, Suppl. 2, 1982), ωB97M-V in SMD hydrates a lone HF 14 kJ/mol (43%) too weakly, and a water 4 kJ/mol (16%) too strongly, which by itself makes the side with HF too high."}], "members": [{"member": "water", "ωB97M-V": -94.9, "PBE0-D3(BJ)": -88.9, "r²SCAN-D4": -99.1, "LC-ωPBE-D3(BJ)": -89.6, "CCSD(T)": -96.8, "ωB97M-V in C-PCM": -103.2}, {"member": "HF", "ωB97M-V": -127.2, "PBE0-D3(BJ)": -119.4, "r²SCAN-D4": -133.6, "LC-ωPBE-D3(BJ)": -120.0, "CCSD(T)": -130.6, "ωB97M-V in C-PCM": -133.4}, {"member": "H₃PO₄", "ωB97M-V": -88.2, "PBE0-D3(BJ)": -82.3, "r²SCAN-D4": -89.9, "LC-ωPBE-D3(BJ)": -87.1, "CCSD(T)": -90.4, "ωB97M-V in C-PCM": -92.3}, {"member": "H₂O₂, as an oxidant", "ωB97M-V": -322.6, "PBE0-D3(BJ)": -315.7, "r²SCAN-D4": -318.9, "LC-ωPBE-D3(BJ)": -321.5, "CCSD(T)": -332.7, "ωB97M-V in C-PCM": -323.7}, {"member": "peracetic acid, as an oxidant", "ωB97M-V": -325.9, "PBE0-D3(BJ)": -316.7, "r²SCAN-D4": -312.7, "LC-ωPBE-D3(BJ)": -325.9, "CCSD(T)": -333.3, "ωB97M-V in C-PCM": -325.1}, {"member": "H₂SO₅, as an oxidant", "ωB97M-V": -344.8, "PBE0-D3(BJ)": -337.8, "r²SCAN-D4": -333.4, "LC-ωPBE-D3(BJ)": -347.2, "CCSD(T)": -352.5, "ωB97M-V in C-PCM": -345.0}], "agreement": {"margin": 4.0, "all methods": {"on_each_member's_sign": {"agree": 6, "disagree": 0}, "on_each_pair's_order": {"agree": 13, "disagree": 1, "too_close_to_tell": 1}}, "PBE0-D3(BJ) against ωB97M-V": {"on_each_member's_sign": {"agree": 6, "disagree": 0}, "on_each_pair's_order": {"agree": 14, "disagree": 0, "too_close_to_tell": 1}, "mean_difference": 7.13, "mean_absolute_difference_as_percent_of_the_mean_size": 3.3, "mean_absolute_difference_in_changes_between_members_as_percent_of_their_mean_size": 1.0}, "r²SCAN-D4 against ωB97M-V": {"on_each_member's_sign": {"agree": 6, "disagree": 0}, "on_each_pair's_order": {"agree": 14, "disagree": 0, "too_close_to_tell": 1}, "mean_difference": 2.67, "mean_absolute_difference_as_percent_of_the_mean_size": 3.1, "mean_absolute_difference_in_changes_between_members_as_percent_of_their_mean_size": 6.9}, "LC-ωPBE-D3(BJ) against ωB97M-V": {"on_each_member's_sign": {"agree": 6, "disagree": 0}, "on_each_pair's_order": {"agree": 13, "disagree": 0, "too_close_to_tell": 2}, "mean_difference": 2.05, "mean_absolute_difference_as_percent_of_the_mean_size": 1.3, "mean_absolute_difference_in_changes_between_members_as_percent_of_their_mean_size": 2.9}, "CCSD(T) against ωB97M-V": {"on_each_member's_sign": {"agree": 6, "disagree": 0}, "on_each_pair's_order": {"agree": 14, "disagree": 0, "too_close_to_tell": 1}, "mean_difference": -5.45, "mean_absolute_difference_as_percent_of_the_mean_size": 2.5, "mean_absolute_difference_in_changes_between_members_as_percent_of_their_mean_size": 2.8}, "ωB97M-V in C-PCM against ωB97M-V": {"on_each_member's_sign": {"agree": 6, "disagree": 0}, "on_each_pair's_order": {"agree": 14, "disagree": 0, "too_close_to_tell": 1}, "mean_difference": -3.18, "mean_absolute_difference_as_percent_of_the_mean_size": 1.6, "mean_absolute_difference_in_changes_between_members_as_percent_of_their_mean_size": 3.1}}}]}